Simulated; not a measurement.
{"formula": "YFeCo", "space_group": "Imma", "property": "relaxed structure and formation energy", "method": {"name": "r²SCAN", "program": "dft", "known_error": "On magnetic metals in our tests, it missed measured formation enthalpies by 0.08 eV per atom and volumes by 2% on average. Its competing phases and elements may have used any of our builds. Put on one zero, their energies agreed within 0.13 meV per atom in nine of ten, but about one magnetic run in fifty ended in another state."}, "notes": ["A learned potential took the relaxation's first steps, and DFT finished it. No distortion of lower symmetry was looked for, except any that an order of spins or orbitals brings, so the crystal may be unstable against one.", "The hull is built from a list of measured and predicted phases of these elements, in the same method. Most of those were relaxed by a learned potential and then loosely by DFT, which in a few left the potential's cell as it was.", "In our tests the cohesive energies of 22 transition metals missed by 0.4 eV per atom on average, and a compound carries its elements' errors in proportion.", "The states at the Fermi level are averaged over about 0.1 eV.", "The formation energy is relative to hcp Y (ferromagnetic in r²SCAN, unlike the real metal; the moments lower that metal by about 40 meV per Y atom), ferromagnetic bcc Fe and ferromagnetic fcc Co (lower in r²SCAN than its usual form).", "Our list of phases has no other structure of this formula, so none was compared.", "The relaxed crystal is itself among the listed phases, one from the Materials Project.", "r²SCAN puts the magnetic metals Cr, Fe and Co too low in energy beside many of their compounds, so one that has been made can seem unstable, most of all where that element is among its competing phases. In our tests, the formation energies of CoSb, Co₂P, Zr₂Co, HfCo₂, FeGe, FeSi and Cr₃Si lay about 0.1 to 0.2 eV per atom above measured ones, but those of Pt's alloys with Cr or Fe (CrPt₃, FePt, FePt₃ and Fe₃Pt) lay about as far below.", "r²SCAN can give a metal moments that are too large, or that the real one lacks, and can choose the wrong order."], "structure": {"cell": {"a": 5.228, "b": 5.254, "c": 7.041}, "sites": [["Y", "4e", 0, 0.25, 0.6293], ["Fe", "4c", 0.25, 0.25, 0.25], ["Co", "4a", 0, 0, 0]], "relaxed_in": "r²SCAN", "before_relaxation": {"source": "a calculated one from the Materials Project", "space_group": "Imma", "cell": {"a": 5.227, "b": 5.252, "c": 7.042}, "sites": [["Y", "4e", 0, 0.25, 0.6294], ["Fe", "4c", 0.25, 0.25, 0.25], ["Co", "4a", 0, 0, 0]]}}, "values": {"formation_energy_eV_per_atom": -0.074, "energy_above_hull_meV_per_atom": 72, "cohesive_energy_eV_per_atom": 4.58, "band_gap_eV": 0.0, "states_at_fermi_level_per_eV_per_atom": 0.51, "unenhanced_sommerfeld_coefficient_mJ_per_K2_per_mol_of_atoms": 1.19, "density_g_per_cm3": 7.0, "volume_Å3_per_atom": 16.12, "magnetic_order": "ferromagnetic", "kind_of_order_is_decided_in_this_method": true, "net_moment_μB_per_formula_unit": 3.1, "dimensions_of_bonding": 3, "is_polar": false, "nearest_neighbours_Å": {"Fe–Co": 2.56, "Y–Co": 2.92}, "neighbours": {"Y": "6 Co (2 at 2.92 and 4 at 3.06 Å), 6 Fe (2 at 2.97 and 4 at 3.05 Å) and 4 Y (2 at 3.12 and 2 at 3.20 Å)", "Fe": "4 Co at 2.56 Å, 2 Fe at 2.61 Å and 6 Y (2 at 2.97 and 4 at 3.05 Å) [icosahedron]", "Co": "4 Fe at 2.56 Å, 2 Co at 2.63 Å and 6 Y (2 at 2.92 and 4 at 3.06 Å) [icosahedron]"}, "lowest_mixture_of_other_formulas": [{"formula": "FeCo", "space_group": "Pm-3m", "share_of_atoms": 0.667, "formation_energy_eV_per_atom": -0.219, "structure_is_from": "the Materials Project"}, {"formula": "Y", "share_of_atoms": 0.333}], "energy_above_that_mixture_meV_per_atom": 72}, "run_times": {"relaxation_and_ground_state": ["r²SCAN single point, 2 runs (6 atoms, spin-polarised): 13 s (5×5×5 k-mesh) and 33 s (8×8×8 k-mesh, light settings) on 4 vCPUs (Intel Xeon 6975P-C).", "r²SCAN single point (6 atoms, 8×8×8 k-mesh, spin-polarised, light settings): 40 s on 16 vCPUs (AMD EPYC).", "r²SCAN relaxation, 3 runs (spin-polarised): from 25 s (6 atoms, 432 k-points, 8 steps) to 2.7 min (12 atoms, 200 k-points, 7 steps) on 4 vCPUs (Intel Xeon), summing to 5.3 min.", "r²SCAN single point, 10 runs: from 8 s (6 atoms, 8×8×8 k-mesh, light settings) to 63 s (12 atoms, 256 k-points, spin-polarised, light settings) on 4 vCPUs, summing to 5.5 min.", "r²SCAN single point, 4 runs (12 atoms, spin-polarised): from 12 s (256 k-points, light settings) to 27 s (500 k-points) on 16 vCPUs (AMD EPYC), summing to 73 s.", "r²SCAN single point with band energies (6 atoms, 10×10×10 k-mesh, bands at 371 k-points, spin-polarised): 54 s on 4 vCPUs (Intel Xeon Platinum 8488C).", "Together these used 80 vCPU-minutes."]}}